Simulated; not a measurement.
{"formula": "YMg4Ag", "space_group": "Pmma", "property": "electric field gradients and quadrupole couplings", "method": {"name": "r²SCAN", "program": "dft", "known_error": "In our tests on 74 crystals, 83 quadrupole couplings of various elements lay typically 10% from the measured ones, and within 25% four times in five, though small ones can be far off."}, "notes": ["The gradients are for atoms at rest. Vzz is the tensor's principal value of largest size. A coupling is the size of eQVzz/h, for the isotope's tabulated quadrupole moment Q (Stone, IAEA, INDC(NDS)-0833, 2021). A site's number counts its element's sites in the structure's order."], "caution": "Some of these results are doubtful; see the notes after them.", "structure": {"cell": {"a": 8.664, "b": 4.179, "c": 7.694}, "sites": [["Y", "2e", 0.25, 0, 0.3921], ["Mg", "2a", 0, 0, 0], ["Mg", "2f", 0.25, 0.5, 0.0571], ["Mg", "4j", 0.0545, 0.5, 0.689], ["Ag", "2e", 0.25, 0, 0.7905]], "relaxed_in": "r²SCAN", "starting_structure": "a calculated one from the Alexandria database"}, "values": {"sites": {"Y": {"Vzz_1e21_V_per_m2": 4.38, "asymmetry": 0.38}, "Mg1": {"Vzz_1e21_V_per_m2": -1.22, "asymmetry": 0.68, "Vzz_axis": "towards a neighbouring Ag", "isotope": "25Mg", "quadrupole_coupling_size_MHz": 5.86, "highest_NQR_line_MHz": 1.64}, "Mg2": {"Vzz_1e21_V_per_m2": 0.48, "asymmetry": 0.92, "Vzz_axis": "along a", "isotope": "25Mg", "quadrupole_coupling_size_MHz": 2.31, "highest_NQR_line_MHz": 0.62}, "Mg3": {"Vzz_1e21_V_per_m2": -0.45, "asymmetry": 0.43, "Vzz_axis": "at 49° to its shortest bond (to Ag)", "isotope": "25Mg", "quadrupole_coupling_size_MHz": 2.16, "highest_NQR_line_MHz": 0.626}, "Ag": {"Vzz_1e21_V_per_m2": -0.81, "asymmetry": 0.68}}}, "ground_state": {"method": "r²SCAN", "program": "dft", "energy_above_hull_meV_per_atom": 23, "magnetic_order": "none"}, "notes_on_the_results": {"notes": ["At Y and Ag, a coarser mesh of k-points may change the gradient by up to a quarter, or by 0.04 × 10²¹ V/m² where it is small.", "Where the asymmetry is near 1, Vzz's sign and axis say little.", "The remaining notes are on the crystal's structure and ground state.", "The crystal lies 23 meV per atom above another structure of this formula, one built by analogy with a form of LaMg₄Cu, in space group P-62m."]}, "run_times": {"this_property": ["r²SCAN single point with electric field gradients, 2 runs (12 atoms): 4 s (320 k-points) and 10 s (660 k-points) on 16 vCPUs (AMD EPYC)."]}}